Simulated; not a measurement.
{"formula": "Nd(OH)2Cl", "space_group": "P2_1/m", "property": "dielectric response", "method": {"name": "r²SCAN perturbation theory, at 0 K", "program": "our DFT code", "known_error": "In our tests against measurements, in r²SCAN, electronic permittivities of main-group and closed-shell compounds were typically 4% too high (65 crystals), and static ones under 20 were 4% off (85, mostly measured at room temperature); in oxides with 4f in the core, three electronic ones were within 7% and four static ones under 30 were 1 to 22% off, but no tested crystal was molecular or hydrogen-bonded."}, "notes": ["Harmonic stretches of bonds to H lie several per cent above the real ones.", "Any group that turns in the real crystal, and would add to the static permittivity, is held here in one orientation.", "The indices and the reflectance, at normal incidence, hold well below the gap and above the vibrations, and the polarisability is by Clausius and Mossotti's relation. A single permittivity is a mean over directions, and the single index and the reflectance follow from the mean electronic permittivity. The principal indices are listed lowest first, and the birefringence is their spread.", "Tensors have x along a and y in the plane of a and b, and a Born tensor is that of the atom at its site's listed position, with a row for each direction of the field. An element's sites are numbered in the structure's order.", "The listed frequencies are harmonic, at Γ and transverse, with each degenerate set given once. Stability away from Γ wasn't calculated.", "The remaining notes are on the crystal's structure and ground state.", "Nd is calculated as trivalent, with its 4f electrons held in the core, so their moment and levels are left out. Its PAW file is pslibrary's, regenerated with an added f projector that was set by agreement with VASP.", "The gap in r²SCAN is usually too narrow, but the 4f levels that are left out, above all Pr's and Tb's, can really lie inside a wide gap, and make the real one narrower still."], "values": {"static_permittivity": 9.43, "electronic_permittivity": 3.36, "ionic_permittivity": 6.07, "refractive_index": 1.83, "principal_refractive_indices": [1.813, 1.836, 1.85], "birefringence": 0.036, "reflectance_below_the_gap": 0.086, "electronic_polarisability_Å3_per_formula_unit": 8.02, "static_permittivity_tensor": [[9.35, 0, 0.51], [0, 10.9, 0], [0.51, 0, 8.04]], "electronic_permittivity_tensor": [[3.3, 0, -0.03], [0, 3.42, 0], [-0.03, 0, 3.36]], "born_charges_e": [{"site": "Nd", "mean": 3.81, "tensor": [[3.78, 0, 0.01], [0, 4.03, 0], [-0.03, 0, 3.61]]}, {"site": "O1", "mean": -1.71, "tensor": [[-1.76, 0, 0.42], [0, -1.82, 0], [0.34, 0, -1.56]]}, {"site": "O2", "mean": -1.67, "tensor": [[-1.79, 0, -0.41], [0, -1.85, 0], [-0.35, 0, -1.37]]}, {"site": "H1", "mean": 0.43, "tensor": [[0.33, 0, -0.07], [0, 0.51, 0], [-0.05, 0, 0.45]]}, {"site": "H2", "mean": 0.41, "tensor": [[0.46, 0, -0.01], [0, 0.39, 0], [-0.02, 0, 0.37]]}, {"site": "Cl", "mean": -1.26, "tensor": [[-1.02, 0, 0.06], [0, -1.25, 0], [0.1, 0, -1.51]]}], "infrared_active_frequencies_cm-1": [106, 141, 171, 270, 274, 297, 315, 367, 435, 533, 709, 714, 725, 3748, 3762], "permittivity_that_each_adds": [0.98, 1.23, 1.23, 0.79, 0.65, 0.04, 0.28, 0.14, 0.07, 0.43, 0.16, 0.01, 0.05, 0.0, 0.0], "other_optical_frequencies_cm-1": [114, 114, 158, 159, 162, 178, 265, 317, 335, 354, 367, 403, 552, 681, 725, 761, 3749, 3765], "highest_polar_longitudinal_frequency_cm-1": 3770}, "structure": {"cell": {"a": 6.226, "b": 3.889, "c": 6.863, "beta": 113.37}, "sites": [["Nd", "2e", 0.188, 0.25, 0.3655], ["O", "2e", 0.0754, 0.25, 0.6654], ["O", "2e", 0.6008, 0.25, 0.419], ["H", "2e", 0.202, 0.25, 0.8041], ["H", "2e", 0.6128, 0.25, 0.2831], ["Cl", "2e", 0.747, 0.25, 0.9412]], "relaxed_in": "r²SCAN", "starting_structure": "a measured one from the Crystallography Open Database"}, "ground_state": {"method": "r²SCAN", "program": "our DFT code", "energy_above_hull_meV_per_atom": 0, "magnetic_order_without_4f_moments": "none"}, "notes_on_the_results": {"notes": ["Of the 6.07 that the ions add to the mean permittivity, 1.23 comes from the vibration at 171 cm⁻¹ (kinetic energy 75% Cl and 22% Nd), 1.23 from that at 141 cm⁻¹ (82% Cl and 18% Nd) and 0.98 from that at 106 cm⁻¹ (82% Cl and 14% Nd). The polar vibrations' mean frequency, weighted by what each adds and taken over inverse squares, is 167 cm⁻¹.", "The lowest optical vibration's kinetic energy is 82% Cl and 14% Nd, and the highest one's 94% H.", "The structure's symmetry forbids piezoelectricity.", "The remaining notes are on the crystal's structure and ground state.", "An estimate puts this formula's other structure higher. It rests on a stored DFT result in VASP's r²SCAN, shifted by a fit to the scale of our DFT code's r²SCAN. Only the shift depends on a structure that a learned potential relaxed."]}, "run_times": {"this_property": ["Our DFT code, r²SCAN DFPT Γ-point phonons, permittivity and Born charges with their ground state (12 atoms, 60 k-points, 144-point k-mesh for the field's response in a reduced basis, 600-point k-mesh for the sum of the electric susceptibility): 2.4 min on 16 vCPUs (AMD EPYC)."]}}